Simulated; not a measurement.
{"material": "amorphous Si₉₀Al₁₀ oxide", "family": "silicate, aluminate and oxynitride glasses", "design": {"Al": 10, "Mg": 0, "Sr": 0, "La": 0, "Y": 0, "Sc": 0, "Ta": 0, "Ti": 0, "nitrogen": 0}, "nominal_atomic_percent": {"Si": 30.51, "Al": 3.39, "O": 66.1}, "method": "A learned potential (a NEP fitted to r²SCAN) cooled 16 melts of about 401 atoms from 4100 K at 7 K/ps in LAMMPS. Anions were kept from pairing in the melts, and any percentage of N in the name is of the anions. The densities and neighbours are the potential's, at 300 K, over the 16 that stayed amorphous. The mean coordination counts the anions around a cation, which lie within 2.4 Å of Al and 2.1 Å of Si. The neighbours are counted in the same way. The rest are means over small cells, which the potential quenched faster. r²SCAN in the DFT code relaxed the atoms without spin, in a cell whose volume the potential had set, and HSE06 was run on the result. A gap lies between a cell's highest filled and lowest empty levels at Γ, so tail and defect states count. The formation energy is from the elements' crystals and O₂ and N₂ molecules, with no correction. The quench is many orders of magnitude faster than any real melt's, and the glass has no hydrogen or pores, so a deposited film may be denser or lighter. This composition may crystallise or unmix when it is really melted.", "check_against_measurements": {"summary": "This method's density was compared with 56 measurements on bulk silicate, aluminate and oxynitride glasses, of which 23 were new after the potential's last refit. It was 4% low on average and 11% low at worst, in the only glass with Ta, and a change between two glasses was off by 3.7% (root mean square). Only one glass had Ti, and every one with nitrogen also had Mg, Sr, Sc, Y or La. The number density is the same quantity over the known mean mass, so it has the same errors. No deposited film was compared, and nor was any gap, formation energy or coordination number.", "properties": {"density": {"bar": "met", "least_change_taken_as_resolved": "8%"}, "number density": {"bar": "met", "least_change_taken_as_resolved": "8%"}}}, "density_g_per_cm3": {"mean": 2.205, "standard_error": 0.012}, "atoms_per_nm3": {"mean": 66.198, "standard_error": 0.36}, "mean_coordination": {"mean": 3.997, "standard_error": 0.003}, "formation_energy_ev_per_atom": {"mean": -2.907, "standard_error": 0.005}, "r2scan_gap_ev": {"mean": 4.888, "standard_error": 0.229}, "hse06_gap_ev": {"mean": 6.0, "standard_error": 0.225}, "each_glass_density_g_per_cm3": [2.21, 2.25, 2.174, 2.218, 2.112, 2.216, 2.259, 2.222, 2.233, 2.255, 2.246, 2.149, 2.241, 2.196, 2.106, 2.192], "neighbours": {"Al": {"O": {"number": 3.972, "distance_angstrom": 1.783}}, "Si": {"O": {"number": 4.0, "distance_angstrom": 1.625}}}, "small_cells": {"asked": 6, "relaxed": 6, "with_hse06": 6, "whose_relaxation_ended_early": 0, "with_crystalline_order": 0}, "run_times": ["a learned potential's quench at 7 K/ps in LAMMPS, 4 melts to a run, 4 runs (399 to 401 atoms): 4,412 to 4,621 s each on 4 vCPUs (AMD EPYC).", "a learned potential's quench of 6 small cells in LAMMPS (80 atoms): 240 s on 4 vCPUs (AMD EPYC).", "r²SCAN relaxation, 6 runs (80 to 82 atoms): 17 to 123 s each on 16 vCPUs (AMD EPYC, Intel Xeon).", "r²SCAN single point, 6 runs (80 to 82 atoms): 6 to 12 s each on 16 vCPUs (AMD EPYC).", "HSE06 single point, 6 runs (80 to 82 atoms): 13 to 43 s each on 16 vCPUs (AMD EPYC, Intel Xeon)."]}